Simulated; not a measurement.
{"formula": "Cd3ZnTe4", "space_group": "P-43m", "property": "point defect", "of": {"defect": "interstitial Te"}, "method": {"name": "r²SCAN+rVV10 supercell at one k-point, searched from several starting structures in PBEsol, corrected for its size, and set against HSE06's band edges, with the energies of the states that are stable or nearly so from a larger supercell of 96 atoms", "program": "VASP 6.6.1, with our DFT code for the band edges and the permittivity, and pydefect 0.10.1 for the correction", "known_error": "This sort of defect wasn't checked systematically, but donors' levels deeper than 0.1 eV were 0.4 eV from measured ones on average, and anion vacancies' 0.6 eV; formation energies were 0.5 eV off for Schottky and Frenkel pairs, nearly all in halides, and a like calculation of neutral oxygen vacancies was 0.8 eV off; those tests had no larger supercell."}, "notes": ["Charges from +4 to −2 were calculated, in a supercell of 48 atoms whose images lie 11.1 Å apart. There, at one mean-value k-point, away from Γ, VASP relaxed 40 defect structures with PBEsol, and then, with r²SCAN+rVV10, the best at each charge that the defect held. A relaxation stops, often at its first step in the second functional, once it is predicted to gain under 4 meV more in the first or 8 meV in the second, and that gain is counted. One that runs out of steps may have up to 50 meV left. The size correction (after Kumagai and Oba) uses a static permittivity of 10.5.", "The remaining notes are on the crystal's structure and ground state.", "The gap in r²SCAN+rVV10 is typically 20 to 30% too narrow, by our tests.", "With spin–orbit coupling a gap in r²SCAN+rVV10 is usually too narrow, so it needn't be nearer the real one than the gap without."], "caution": "Some of these results are doubtful; see the notes after them.", "values": {"host_band_gap_eV": 1.71, "stable_charges": [1, 0], "transition_levels": [{"charges": "+1/0", "above_valence_band_eV": 0.34, "below_conduction_band_eV": 1.38}], "formation_energy_with_fermi_level_at_valence_band_top_eV": {"+3": 2.26, "+2": 1.64, "+1": 1.51, "0": 1.85, "-1": 3.87, "-2": 5.48}, "formation_energy_with_fermi_level_in_mid_gap_eV": 1.85, "growth_for_these_energies": {"favours_the_defect": "most", "chemical_potentials_from_elements_at_0_K_eV": {"Te": 0.0}, "in_equilibrium_with": ["the phases into which the crystal would decompose, in its place", "elemental Te"]}, "opposite_growth": {"chemical_potentials_from_elements_at_0_K_eV": {"Te": -1.03}, "in_equilibrium_with": ["the phases into which the crystal would decompose, in its place", "elemental Cd", "solid CdTe from the Materials Project"], "adds_to_formation_energy_eV": 1.03}, "unpaired_electrons": {"+1": 1, "0": 0}, "capture_of_a_carrier": {"charge_before": 1, "captures": "electron", "zero_phonon_line_eV": 1.38, "relaxation_energy_eV": 0.15, "mean_phonon_energy_meV": 17, "huang_rhys_factor": 8.8, "classical_barrier_to_nonradiative_capture_eV": 2.52, "emission_peak_if_radiative_eV": 1.23, "emission_width_at_300_K_eV": 0.21}}, "structure": {"cell": {"a": 6.406}, "sites": [["Cd", "3c", 0, 0.5, 0.5], ["Zn", "1a", 0, 0, 0], ["Te", "4e", 0.2393, 0.2393, 0.2393]], "relaxed_in": "r²SCAN+rVV10", "starting_structure": "an ordered model of a disordered alloy, made by putting other elements into a structure from the Materials Project or the Crystallography Open Database and relaxing it with the learned potential PET-OMat"}, "ground_state": {"method": "r²SCAN+rVV10", "program": "our DFT code", "energy_above_hull_meV_per_atom": 8, "magnetic_order": "none"}, "notes_on_the_results": {"notes": ["Aligned by the mean electrostatic potential, HSE06's valence-band top lies 0.23 eV below r²SCAN+rVV10's, and its conduction-band bottom 0.20 eV above r²SCAN+rVV10's, whose gap is 1.28 eV with the supercell's settings. These values leave out spin–orbit coupling, which narrows the ground state's gap by 0.26 eV. Unless it is said below, a deep level stays put while those edges move, so its depth changes by that edge's shift.", "With r²SCAN+rVV10, VASP also relaxed the states that are stable or nearly so in a larger supercell, of 96 atoms whose images lie 15.7 Å apart, and corrected them likewise. That changed their energies by 0.00 eV at +2, +0.02 eV at +1, +0.04 eV at 0 and −0.02 eV at −2. The results include those changes, while the structures, the relaxation that follows a capture and any other state's energy are the first cell's. Counting from the valence-band top, the first cell alone gave (+1/0) at 0.32 eV.", "No negative state was found to be stable in the gap (though the crossing (0/−2) lies only 0.10 eV inside the conduction band).", "At a charge of 0, it has 3 Cd at 2.78 to 2.95 Å and 1 Te at 2.80 Å, and one Te atom has moved 1.5 Å away from it. At a charge of +1, with one unpaired electron and 68% of the atoms' spin on two Te, it has 1 Te at 2.73 Å and 3 Cd at 2.83 to 3.01 Å, and one Te atom has moved 1.4 Å away from it.", "At a charge of +2 it or the atoms near it can rearrange, but the best such structure that was found misses being stable by 0.13 eV where it comes nearest: it has 3 Te at 2.93 Å and 3 Cd at 3.00 Å.", "These energies put the crystal 8 meV per atom above its competing phases of other formulas, which is within the functional's error, so it is taken as level with them, which narrows the chemical potentials' range or fixes them.", "At a charge of +1 the defect can capture an electron from the conduction-band bottom, which frees 1.38 eV. The atoms then move, by 3.1 amu^½ Å in mass-weighted distance, and give 0.15 eV to phonons, so the emission peaks at 1.23 eV. Of that relaxation, 0.06 eV is the correction for the cell's size, mostly for the ions' polarisation beyond it. The motion and its forces are only those within the cell. By the forces that set off that motion, the phonons' mean energy is 17 meV, and so the Huang–Rhys factor is 8.8. That makes the band 0.12 eV wide at half its height in the cold, and 0.21 eV at 300 K. The two states' parabolas cross 2.5 eV up, which is the classical barrier to capture without light. Any error in HSE06's gap passes into these energies. Stiff modes rule the phonons' mean energy, so the Huang–Rhys factor is a lower bound. In our tests in GaN, this method's emission peaks were 0.15 to 0.9 eV too low.", "With the Fermi level at the valence-band top, the formation energy is 2.88 eV at a charge of +4. By these runs that charge is never stable, and in a larger cell the defect may not keep it.", "The size correction reaches 1.8 eV in the first supercell, so the energy at a charge of +3 is less sure. Each charge's spin was chosen at a k-point that splits degenerate levels, and in PBEsol unless another came close there, so a higher one may be the true one. Only its likeliest places were calculated, so a lower one may have been missed. Only the nearest neighbours are listed, so longer bonds may be left out."]}, "run_times": {"this_property": ["Our DFT code, r²SCAN single point, 2 runs (8 atoms): 6 s (32 k-points) and 8 s (128 k-points) on 4 vCPUs (AMD EPYC).", "Our DFT code, r²SCAN single point with band energies, 3 runs (8 atoms): from 8 s (32 k-points, bands at 19 k-points) to 10 s (5×5×5 k-mesh, bands at 4 k-points) on 4 vCPUs (AMD EPYC), summing to 26 s.", "Our DFT code, HSE06 single point with band energies (8 atoms, 54 k-points, bands at 1 k-point): 37 s on 16 vCPUs (AMD EPYC).", "Our DFT code, r²SCAN DFPT Γ-point phonons, permittivity and Born charges with their ground state (8 atoms, 5×5×5 k-mesh, 7×7×7 k-mesh for the density and further k-points of its own for the field's response): 77 s on 16 vCPUs (AMD EPYC).", "pydefect, finite-size charge corrections, 52 runs: 2 to 4 s each on 4 vCPUs, summing to 1.9 min.", "Its runs, timed or not, include those on the perfect crystal, and any on an element, but not those behind its hull of competing phases."]}}